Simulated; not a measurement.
{"formula": "Nb2Ga5", "space_group": "P4/mbm", "property": "orbital make-up of the electronic states", "method": {"name": "r²SCAN, with Löwdin's projections of the states", "program": "our DFT code", "known_error": "In our tests on 61 crystals, our DFT code and VASP agreed within 0.05 eV on a centre and 1 point on a share nine times in ten, but another choice of orbitals often changes a share by 10 to 60% of itself, and typically moves a centre by 0.1 eV, or by 0.3 for an early metal's d and 0.7 for a metal's p."}, "notes": ["Our DFT code projects the states on free atoms' orbitals, made orthogonal by Löwdin's method, and our own script averages over energy, so counts and shares are approximate.", "A shell's centre is the mean energy of the middle 80% of its filled states, over all its element's atoms, and its marks are the means around their 10% and 90% points. Its count includes its share of the bonds, so a formally empty shell has one too.", "Energies are from the Fermi level, and states are counted down to −17 eV. A shell may have gaps between its marks, so its centre is a mean and needn't be a level. Weight in a distant band can pull a mark far out, and the centre too.", "Densities of states are of both spins, and are converged to about 5%, except beside narrow peaks and in dips. Those at the Fermi level are averaged over about 0.1 eV, so beside a steep edge they take in its tail.", "The rest of the states lies in shells that aren't named, such as most elements' outer s, or in no orbital, as between the atoms. Most metals' empty p shells aren't projected on, so their neighbours' counts and shares take in part of that weight."], "structure": {"cell": {"a": 9.219, "c": 2.804}, "sites": [["Nb", "4g", 0.1811, 0.6811, 0], ["Ga", "2c", 0, 0.5, 0.5], ["Ga", "8j", 0.0592, 0.2076, 0.5]], "relaxed_in": "r²SCAN", "starting_structure": "a calculated one, made by putting other elements into a structure from the Materials Project or the Crystallography Open Database and relaxing it with the learned potential PET-OMat"}, "values": {"filled_shells": {"Nb 4d": {"electrons_per_atom": 4.4, "centre_eV": -2.61, "lower_mark_eV": -6.2, "upper_mark_eV": -0.8}, "Ga 4s": {"electrons_per_atom": 1.0, "centre_eV": -6.86, "lower_mark_eV": -9.8, "upper_mark_eV": -3.2}, "Ga 4p": {"electrons_per_atom": 2.0, "centre_eV": -3.65, "lower_mark_eV": -8.3, "upper_mark_eV": -1.0}}, "states_at_the_fermi_level_per_eV_per_atom": 0.36, "mean_states_per_eV_per_atom_in_ranges_from_the_fermi_level": {"−1.5 to 0 eV": 0.4, "−0.3 to 0 eV": 0.38, "0 to 0.3 eV": 0.36, "0 to 1.5 eV": 0.44}, "shares_at_the_fermi_level_percent": {"Nb 4d": 51, "Ga 4p": 40, "Ga 4s": 6, "the rest": 2}, "states_at_the_fermi_level_per_eV_per_atom_of_its_element": {"Nb 4d": 0.65, "Ga 4s": 0.033, "Ga 4p": 0.21}}, "ground_state": {"method": "r²SCAN", "program": "our DFT code", "energy_above_hull_meV_per_atom": 51, "magnetic_order": "none"}, "notes_on_the_results": {"notes": ["Within 1.5 eV of the Fermi level the density of states, per eV and atom and averaged over about 0.1 eV, is highest (0.82) at −1.20 eV. It stays above half of that from −1.48 to −0.98 eV. Within 1.5 eV of the Fermi level it is lowest (0.12) at −0.45 eV."]}, "run_times": {"this_property": ["Our DFT code, r²SCAN single point with density of states (14 atoms, 208 k-points, 1,127-point k-mesh for the density of states): 27 s on 16 vCPUs (AMD EPYC)."]}}